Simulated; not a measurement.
{"formula": "Na2CeSb2S6", "space_group": "C2/m", "property": "Mössbauer parameters", "of": {"nucleus": "121Sb"}, "method": {"name": "r²SCAN+rVV10", "program": "dft", "known_error": "In our tests its isomer shifts missed 16 measured ones by 0.5 mm/s on average, and its quadrupole couplings missed 83 measured ones of various elements, three of them Sb's, by 10% in the median."}, "notes": ["The parameters are for atoms at rest. Velocities are for the γ ray of 37.13 keV. The coupling is eQVzz, for the ground level's tabulated quadrupole moment Q of −543 mb (Stone, IAEA, INDC(NDS)-0833, 2021).", "The isomer shift is against InSb, from the density at the nucleus by a straight line that is fitted to the measured shifts of 16 sites. In our tests that line put InSb itself at +0.47 mm/s, and not at zero. How well it ranks similar crystals hasn't been tested.", "Spin–orbit coupling is left out, which can move the gradients at and beside Ce and Sb. In our tests it moved some heavy elements' by next to nothing, and Bi's in Bi₂Se₃ by over half.", "The remaining notes are on the crystal's structure and ground state.", "r²SCAN leaves the 4f electron of trivalent Ce at the Fermi level, which can make an insulator a metal. A partly filled 4f shell has several states in r²SCAN, and a calculation can end in one that is up to 0.1 eV per atom above the lowest.", "Without spin–orbit coupling, a narrow gap in r²SCAN+rVV10 of a compound of Sb, Te, Hg or Tl can be too wide as well as too narrow."], "caution": "The crystal's structure or ground state is in some doubt; see the notes after the results.", "values": {"sites": {"Sb": {"isomer_shift_mm_per_s": -8.51, "quadrupole_coupling_mm_per_s": -1.78, "Vzz_1e21_V_per_m2": 4.07, "asymmetry": 0.19, "Vzz_axis": "towards a neighbouring S"}}}, "structure": {"cell": {"a": 6.912, "b": 11.99, "c": 6.978, "beta": 109.97}, "sites": [["Na", "4g", 0, 0.1684, 0], ["Ce", "2c", 0, 0, 0.5], ["Sb", "4h", 0, 0.3308, 0.5], ["S", "4i", 0.2452, 0, 0.2719], ["S", "8j", 0.2408, 0.17, 0.7259]], "relaxed_in": "r²SCAN+rVV10", "starting_structure": "a calculated one from the Alexandria database"}, "ground_state": {"method": "r²SCAN+rVV10", "program": "dft", "energy_above_hull_meV_per_atom": 65, "magnetic_order": "none"}, "notes_on_the_results": {"notes": ["By Löwdin's projections, Sb's valence shell holds 1.92 s and 2.23 p electrons, of which the p orbital along the axis of Vzz holds 0.73 electrons, and the two across it 0.75 each on average. These counts move charge from anions to cations, so they compare only between sites with like neighbours, and to about 0.03 electron. In our tests an imbalance of under 0.2 electron followed the gradient poorly. In a few test crystals an s electron was worth about −19 mm/s of shift, and a p electron +1.", "The remaining notes are on the crystal's structure and ground state.", "Its Ce comes out tetravalent, with no moment, which is doubtful in a compound without N, O, F or Cl: in our tests Ce was trivalent in all 30 such compounds that had a gap and a measured structure, though most of their formulas ask for that. So the real crystal, if it exists, may have moments on Ce, and then a narrower gap or none, whatever the method's usual error."]}, "run_times": {"this_property": ["r²SCAN+rVV10 single point with electric field gradients (11 atoms, 160 k-points): 11 s on 16 vCPUs (Intel Xeon).", "r²SCAN+rVV10 single point (11 atoms, 160 k-points): 23 s on 16 vCPUs (Intel Xeon).", "Together these used 9.1 vCPU-minutes."]}}